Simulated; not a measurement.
{"formula": "SrRuO3", "space_group": "Pm-3m", "property": "barrier to an atom's migration", "of": {"atom": "O", "mechanism": "vacancy", "path": "the easiest"}, "method": {"name": "a search for hops in the learned potential PET-OMat, which gave no path to be calculated in r²SCAN", "program": "UPET 0.3.1 and ASE 3.30", "known_error": "Nonmetals' vacancies in metals weren't tested against measurements, but plain r²SCAN missed 15 measured barriers of other vacancies by 0.12 eV on average; none of those tests was on a magnet."}, "notes": ["Within one search, any second potential only recalculates the energies, with no atom moved, and its figures aren't given here.", "The remaining notes are on the crystal's structure and ground state.", "A real form can lie above another if it is made at high pressure or temperature. DFT can also misrank two forms, as r²SCAN puts rutile above anatase, and hcp Co above bcc.", "Without a U, r²SCAN can turn an insulating oxide or halide with moments into a metal.", "r²SCAN can give a metal moments that are too large, or that the real one lacks, and can choose the wrong order."], "caution": "Some of these results are doubtful; see the notes after them.", "structure": {"cell": {"a": 3.938}, "sites": [["Sr", "1a", 0, 0, 0], ["Ru", "1b", 0.5, 0.5, 0.5], ["O", "3c", 0, 0.5, 0.5]], "relaxed_in": "r²SCAN", "starting_structure": "a calculated one from the Materials Project"}, "values": {"barrier_eV": null}, "ground_state": {"method": "r²SCAN", "program": "dft", "energy_above_hull_meV_per_atom": 26, "magnetic_order": "ferromagnetic"}, "notes_on_the_results": {"notes": ["No barrier is given, since the perfect crystal is unstable in the learned potential PET-OMat: relaxed from small random shifts, its atoms end up to 0.4 Å from their sites, and its energy falls by 41 meV per atom, which is too far for the search to follow hops between those sites. That rests on structures that the potential relaxed and DFT didn't.", "The remaining notes are on the crystal's structure and ground state.", "The crystal lies 26 meV per atom above another structure of this formula, one from the Materials Project in space group Pnma.", "The ground state leaves out spin–orbit coupling, which is strong on Ru, and can change or remove the moments, and with them the order and any gap."]}, "run_times": {"this_property": ["The learned potential PET-OMat, relaxations and nudged elastic bands for a vacancy's hops, unfinished (79 atoms): 20 s on 16 vCPUs (AMD EPYC)."]}}